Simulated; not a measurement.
{"formula": "MgO", "crystal": "MgO", "space_group": "Fm-3m", "property": "how much a point defect lowers the lattice thermal conductivity", "of": {"defect": "Fe between the atoms", "charge": 2, "unpaired_electrons": 4, "masses_amu": {"Fe": 55.8}, "1e20_per_cm3_as_percent_of_the_atoms": 0.092}, "series": ["Defects between the atoms in MgO, at a charge of +2, as scatterers of heat", "Fe between the atoms in MgO, at each charge, as a scatterer of heat", "Fe between the atoms in different crystals, at a charge of +2, as a scatterer of heat"], "method": {"programs": "VASP 6.6.1 for the forces, phono3py 4.13 for three-phonon scattering and the Boltzmann equation, FourPhonon 1.3 for four-phonon scattering, and our own scripts for the sum over the three lowest branches, isotope scattering (by Tamura's formula), relaxations, force constants and T-matrix", "steps": ["The defect's spin and starting structure were taken from a separate search of ours in VASP, among several structures. By that search's energies in r²SCAN, set against HSE06's band edges, this is its stable charge for Fermi levels from 1.39 to 3.47 eV above the valence-band top, in a gap of 6.54 eV.", "It was relaxed in r²SCAN in supercells of 64 and 216 sites, and from r²SCAN's structure in HSE06 and in PBEsol in 64, each at that method's own lattice constants, in a uniform background charge, with its spin held. Since one k-point can distort a defect in the small supercell, r²SCAN relaxed it there with 4 symmetric ones, and the force that one alone then leaves was taken out of the other two methods' relaxations. Its distances and stretching constants are given for the large supercell in r²SCAN, and for the small one in the other two. ", "In each of those, force constants were calculated for the guest and its first neighbours, and for any far-moved or spin-bearing atoms and their neighbours, by moves of ±0.02 Å, with symmetry used for equivalent atoms. In r²SCAN's small supercell that was done for the nearest 17 atoms, out to about the second neighbours, and every method takes the outer ones' part from there. HSE06 and PBEsol take the change from the small supercell to the large one from r²SCAN. Further out, to about 8 Å, the change in the force constants comes from the defect's strain and the pure crystal's third-order constants.", "Each phonon's rate of scattering is the T-matrix's, which holds to all orders for one defect in an endless crystal (after Mingo and others, 2010). It's averaged over the defect's orientations, multiplied by the concentration, and added to the phonon's other rates. A rate that is given for a frequency is a weighted mean over the phonons within about 12% of it, each scaled to it as the fourth power (or within about 20% and as the square, for the pure crystal's). So near a sharp resonance it can be far from the rate at that very frequency. Mass and bonds interfere, so their separate parts don't add up to the whole. A resonance here is a frequency at which one scattering channel's phase shift rises through an odd multiple of π/2, where that channel scatters as strongly as it can. It may be sharp or very broad, and is counted only if the shift goes on by at least 0.1π before it falls back. The shifts are found with the crystal's spectrum smoothed over about 0.2% of its highest frequency, so a resonance that needs a sharper feature of that spectrum, such as a flat band's edge, isn't counted. In 200 tests on coarser grids of frequencies and wavevectors, 96% gave the same result within 3%. In the others the lowest resonance moved by up to 60%, or was found on only one grid.", "The pure crystal was relaxed in each method, at 0 K and with no thermal expansion. HSE06's was relaxed in r²SCAN with the hybrid's change in the forces and stress added, as found in a supercell of 64 atoms.", "Its harmonic force constants come from moving each atom by ±0.02 Å, in r²SCAN in a supercell of 216 atoms. HSE06's and PBEsol's are those, plus the method's own difference from r²SCAN in 64 atoms. Each supercell has one k-point, away from Γ, and a cutoff of 420 eV. The dipoles' long-range part has VASP's Born charges in PBEsol, and the electronic permittivity in r²SCAN from our DFT code. It's multiplied by 1.01 in HSE06 and 0.92 in PBEsol, as fitted to their distant force constants.", "Its third- and fourth-order constants were fitted to the forces in small, randomly shaken supercells, in r²SCAN and in PBEsol. HSE06 has no fit of its own. It takes r²SCAN's, with the third order multiplied by 0.98, the ratio of the two methods' cubic forces in one shaken supercell.", "The conductivity is the lattice's alone, with three-phonon, four-phonon and natural isotope scattering, and is a mean over directions unless one is named. Relaxation times were summed over a mesh of 29,791 wavevectors, except in the three lowest branches, which our own script summed over 6,000 distinct ones that crowd towards Γ. There the three- and four-phonon rates are interpolated, with the three-phonon ones near Γ calculated on meshes two and four times as fine. For longer waves than were calculated, both are taken to fall as the square of the frequency. What the full solution of the Boltzmann equation adds to the relaxation times' result was taken from a mesh of 9,261 wavevectors, and the tunnelling between branches was added."], "known_error": "This method missed our pass mark against measurements at 300 K. For 11 impurities that give few free carriers, r²SCAN's added thermal resistivity is typically off by a factor of 1.6, either way, where the mark was 1.5. The worst three are off by 2.5 to 3, and the conductivity itself typically by 22%. Of 21 pairs of their samples that differ clearly, 15 are in the right order. A twelfth impurity gave no result. No oxide or interstitial is in that check. It's much worse for dopants that give free carriers. For five in Si, 3C-SiC and GaN, the measured added resistivity is typically four times r²SCAN's, and can be far more, probably because the carriers' own scattering is left out. So these values aren't those of a crystal with that many free carriers. The change in the force constants is cut off beyond the nearest atoms, in every method alike. Against r²SCAN's own forces for a frozen sound wave, on ten dopants, that put the bonds' part of the scattering off by about 10% in the middle of the acoustic band, and by a typical factor of 1.5 (2.7 at worst) at the lowest frequencies tested, either way. Against published calculations of 12 defects, r²SCAN's added resistivity is within 40% for nine. For three shallow dopants it's about two to four times smaller than theirs, which we haven't explained."}, "results": {"r²SCAN": {"mean_conductivity_at_300_K_without_free_carriers_W_per_m_K": {"pure": 50.4, "1e17 per cm³": 50.3, "1e18 per cm³": 49.8, "1e19 per cm³": 45.6, "1e20 per cm³": 27.4, "1e21 per cm³": 7.82}, "defects_per_cm3_that_lower_it_by": {"a tenth": 1.1e+19, "half": 1.2e+20}, "with_1e20_defects_per_cm3": {"fall_at_300_K_percent": 46, "added_thermal_resistivity_at_300_K_m_K_per_kW": 17, "conductivity_at_300_K_with_part_of_the_scattering_W_per_m_K": {"the change of the bonds alone, as if the guest had no mass": 27.7}, "other_conductivities_W_per_m_K": {"at 200 K": {"pure": 81.8, "with_defects": 33.2}, "at 400 K": {"pure": 36.0, "with_defects": 22.8}, "at 600 K": {"pure": 22.3, "with_defects": 16.5}, "with boundaries that limit free paths to 20 nm, at 300 K": {"pure": 19.7, "with_defects": 13.9}, "with boundaries that limit free paths to 100 nm, at 300 K": {"pure": 32.9, "with_defects": 19.8}, "with boundaries that limit free paths to 1000 nm, at 300 K": {"pure": 44.2, "with_defects": 24.1}}, "below_which_half_of_the_heat_is_carried_by_relaxation_times_at_300_K": {"frequency_THz": {"pure": 6.9}, "free_path_nm": {"pure": 33}}, "mean_scattering_rates_of_phonons_at_300_K_per_ns": {"2 THz": {"by_the_defects": 170, "by_their_bonds_alone": 280, "in_the_pure_crystal": 55}, "3 THz": {"by_the_defects": 170, "by_their_bonds_alone": 350, "in_the_pure_crystal": 140}, "4 THz": {"by_the_defects": 270, "by_their_bonds_alone": 240, "in_the_pure_crystal": 300}, "6 THz": {"by_the_defects": 240, "by_their_bonds_alone": 260, "in_the_pure_crystal": 330}, "8 THz": {"by_the_defects": 240, "by_their_bonds_alone": 240, "in_the_pure_crystal": 370}, "12 THz": {"by_the_defects": 290, "by_their_bonds_alone": 300, "in_the_pure_crystal": 540}}}, "lowest_resonance": {"frequency_THz": 1.6}, "the_guest's_neighbours": [{"to": "2 O", "distance_Å": 1.79, "stretching_constant_eV_per_Å2": 21.1}, {"to": "2 O", "distance_Å": 2.12, "stretching_constant_eV_per_Å2": 3.3}, {"to": "2 Mg", "distance_Å": 2.18, "stretching_constant_eV_per_Å2": 12.2}], "principal_stiffnesses_against_moving_that_atom_alone_eV_per_Å2": {"Fe": [11.5, 24.4, 42.9]}}, "HSE06": {"mean_conductivity_at_300_K_without_free_carriers_W_per_m_K": {"pure": 51.2, "1e17 per cm³": 51.2, "1e18 per cm³": 50.6, "1e19 per cm³": 46.2, "1e20 per cm³": 27.5, "1e21 per cm³": 7.78}, "defects_per_cm3_that_lower_it_by": {"a tenth": 1e+19, "half": 1.2e+20}, "with_1e20_defects_per_cm3": {"fall_at_300_K_percent": 46, "added_thermal_resistivity_at_300_K_m_K_per_kW": 17, "conductivity_at_300_K_with_part_of_the_scattering_W_per_m_K": {"the change of the bonds alone, as if the guest had no mass": 27.9}, "other_conductivities_W_per_m_K": {"at 200 K": {"pure": 83.3, "with_defects": 33.0}, "at 400 K": {"pure": 36.7, "with_defects": 23.0}, "at 600 K": {"pure": 22.6, "with_defects": 16.6}, "with boundaries that limit free paths to 20 nm, at 300 K": {"pure": 19.8, "with_defects": 13.9}, "with boundaries that limit free paths to 100 nm, at 300 K": {"pure": 33.2, "with_defects": 19.8}, "with boundaries that limit free paths to 1000 nm, at 300 K": {"pure": 44.8, "with_defects": 24.1}}, "below_which_half_of_the_heat_is_carried_by_relaxation_times_at_300_K": {"frequency_THz": {"pure": 6.8}, "free_path_nm": {"pure": 34}}, "mean_scattering_rates_of_phonons_at_300_K_per_ns": {"2 THz": {"by_the_defects": 250, "by_their_bonds_alone": 310, "in_the_pure_crystal": 53}, "3 THz": {"by_the_defects": 220, "by_their_bonds_alone": 400, "in_the_pure_crystal": 130}, "4 THz": {"by_the_defects": 290, "by_their_bonds_alone": 260, "in_the_pure_crystal": 290}, "6 THz": {"by_the_defects": 250, "by_their_bonds_alone": 270, "in_the_pure_crystal": 330}, "8 THz": {"by_the_defects": 240, "by_their_bonds_alone": 240, "in_the_pure_crystal": 370}, "12 THz": {"by_the_defects": 300, "by_their_bonds_alone": 300, "in_the_pure_crystal": 540}}}, "the_guest's_neighbours": [{"to": "2 O", "distance_Å": 1.8, "stretching_constant_eV_per_Å2": 20.1}, {"to": "2 O", "distance_Å": 2.03, "stretching_constant_eV_per_Å2": 7.0}, {"to": "2 Mg", "distance_Å": 2.19, "stretching_constant_eV_per_Å2": 11.6}, {"to": "2 Mg", "distance_Å": 2.39, "stretching_constant_eV_per_Å2": 6.9}], "principal_stiffnesses_against_moving_that_atom_alone_eV_per_Å2": {"Fe": [12.5, 24.0, 41.2]}}, "PBEsol": {"mean_conductivity_at_300_K_without_free_carriers_W_per_m_K": {"pure": 50.5, "1e17 per cm³": 50.5, "1e18 per cm³": 50.0, "1e19 per cm³": 45.7, "1e20 per cm³": 27.5, "1e21 per cm³": 8.08}, "defects_per_cm3_that_lower_it_by": {"a tenth": 1.1e+19, "half": 1.2e+20}, "with_1e20_defects_per_cm3": {"fall_at_300_K_percent": 46, "added_thermal_resistivity_at_300_K_m_K_per_kW": 17, "conductivity_at_300_K_with_part_of_the_scattering_W_per_m_K": {"the change of the bonds alone, as if the guest had no mass": 28.4}, "other_conductivities_W_per_m_K": {"at 200 K": {"pure": 81.1, "with_defects": 33.3}, "at 400 K": {"pure": 36.2, "with_defects": 22.8}, "at 600 K": {"pure": 22.3, "with_defects": 16.5}, "with boundaries that limit free paths to 20 nm, at 300 K": {"pure": 20.0, "with_defects": 14.0}, "with boundaries that limit free paths to 100 nm, at 300 K": {"pure": 33.5, "with_defects": 19.9}, "with boundaries that limit free paths to 1000 nm, at 300 K": {"pure": 44.8, "with_defects": 24.2}}, "below_which_half_of_the_heat_is_carried_by_relaxation_times_at_300_K": {"frequency_THz": {"pure": 6.9}, "free_path_nm": {"pure": 30}}, "mean_scattering_rates_of_phonons_at_300_K_per_ns": {"2 THz": {"by_the_defects": 560, "by_their_bonds_alone": 88, "in_the_pure_crystal": 55}, "3 THz": {"by_the_defects": 150, "by_their_bonds_alone": 400, "in_the_pure_crystal": 150}, "4 THz": {"by_the_defects": 260, "by_their_bonds_alone": 250, "in_the_pure_crystal": 290}, "6 THz": {"by_the_defects": 230, "by_their_bonds_alone": 250, "in_the_pure_crystal": 310}, "8 THz": {"by_the_defects": 230, "by_their_bonds_alone": 220, "in_the_pure_crystal": 350}, "12 THz": {"by_the_defects": 300, "by_their_bonds_alone": 300, "in_the_pure_crystal": 550}}}, "lowest_resonance": {"frequency_THz": 1.9}, "the_guest's_neighbours": [{"to": "2 O", "distance_Å": 1.78, "stretching_constant_eV_per_Å2": 19.8}, {"to": "2 O", "distance_Å": 2.04, "stretching_constant_eV_per_Å2": 5.7}, {"to": "2 Mg", "distance_Å": 2.19, "stretching_constant_eV_per_Å2": 11.8}, {"to": "2 Mg", "distance_Å": 2.39, "stretching_constant_eV_per_Å2": 6.7}], "principal_stiffnesses_against_moving_that_atom_alone_eV_per_Å2": {"Fe": [10.9, 23.7, 41.0]}}}, "structure": {"host": {"cell_in_Å": {"r²SCAN": {"a": 4.193}, "HSE06": {"a": 4.197}, "PBEsol": {"a": 4.208}}, "sites_in_r²SCAN": [["Mg", "4a", 0.0, 0.0, 0.0], ["O", "4b", 0.5, 0.5, 0.5]], "starting_structure": "a measured one from the Crystallography Open Database"}, "the_guest's_place_in_r²SCAN_as_fractions_of_the_cell": [0.25, 0.408, 0.75], "nearby_atoms_in_r²SCAN_in_Å_from_the_guest_with_x_along_a_and_y_in_the_plane_of_a_and_b": [["Fe", 0.0, 0.0, 0.0], ["O", -1.23, 0.4, 1.23], ["O", 1.23, 0.4, -1.23], ["O", 1.01, -1.57, 1.01], ["O", -1.02, -1.57, -1.02], ["Mg", 1.5, 0.53, 1.5], ["Mg", -1.5, 0.52, -1.5], ["Mg", -1.17, -1.84, 1.17], ["Mg", 1.17, -1.84, -1.17], ["O", 1.06, 2.41, 1.06], ["O", -1.06, 2.41, -1.06], ["Mg", 1.08, 2.5, -1.08], ["Mg", -1.08, 2.5, 1.08]]}, "notes": {"on all the methods": ["These values are for this defect alone, spread at random, with no clusters or precipitates. The higher concentrations may be far more than the crystal can dissolve.", "A charged defect comes with free carriers or with other defects that balance its charge, and their own scattering is left out, as is any heat that carriers conduct. For a shallow dopant, the free carriers can scatter more than the dopant does.", "The charge's pull on the ions is included only within the supercell. In 16 tests in r²SCAN, carrying it on to 11 Å by Coulomb's law typically raised the added resistivity by about 10% (from −4 to +21%), so it's probably a little low here, unless other charges screen that pull. The rates at the lowest frequencies typically rose by half, and at most nearly threefold, while some others fell. In 56 more tests it moved the lowest resonance by over 10% in about a tenth, and at most by a factor of two.", "Scattering by the defect's spin, or by its hopping between equivalent distortions, is left out.", "Spin–orbit coupling is left out.", "In r²SCAN, the added resistivity at 1e20 per cm³ changes by 0.2% without the finest mesh of wavevectors, by relaxation times, and by 0.31% if the second neighbours' own force constants come from the strain alone.", "The pure crystal's own force constants and scattering rates were calculated once beforehand, in 138 core-hours, which the runs below leave out.", "VASP prints its BRMIX warning once in a charged cell's first, rough run, since that starts from neutral atoms' density. That one is harmless."], "on r²SCAN": ["The guest is held so loosely that it would move by 0.15 Å (root mean square) along its softest direction at 300 K, against 0.06 Å in the pure crystal. Harmonic force constants describe that poorly, so these values are rough."]}, "run_times": ["r²SCAN relaxation in VASP, 4 runs (65 to 217 atoms): 796 to 2,140 s each on 32 vCPUs (AMD EPYC, Intel Xeon).", "r²SCAN relaxation in VASP (65 atoms): 115 s on 16 vCPUs (AMD EPYC).", "r²SCAN force constants in VASP, 2 runs (65 atoms): 368 to 2,052 s each on 16 vCPUs (AMD EPYC).", "the change in the force constants, and the supercell's stability, 4 runs: 1 to 2 s each on 4 vCPUs (AMD EPYC).", "r²SCAN force constants in VASP, 7 runs (217 atoms): 1,947 to 4,200 s each on 32 vCPUs (AMD EPYC, Intel Xeon).", "the T-matrix, and the Boltzmann equation in phono3py, 3 runs: 331 to 449 s each on 16 vCPUs (AMD EPYC, Intel Xeon).", "the scattering's phase shifts, for any resonances, 3 runs: 68 to 80 s each on 16 vCPUs (AMD EPYC, Intel Xeon).", "HSE06 relaxation in VASP (65 atoms): 754 s on 16 vCPUs (AMD EPYC).", "HSE06 single point, with the orbitals' phases, in VASP (65 atoms): 195 s on 16 vCPUs (Intel Xeon).", "HSE06 force constants in VASP, 3 runs (65 atoms): 1,271 to 4,145 s each on 16 vCPUs (AMD EPYC, Intel Xeon).", "PBEsol relaxation in VASP (65 atoms): 129 s on 16 vCPUs (AMD EPYC).", "PBEsol force constants in VASP (65 atoms): 1,271 s on 16 vCPUs (AMD EPYC)."]}